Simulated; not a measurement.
{"formula": "Tl2HgNpI6", "space_group": "R3", "property": "relaxed structure and formation energy", "method": {"name": "r²SCAN+rVV10", "program": "dft", "known_error": "On compounds of Pa to Cm in our tests, with or without rVV10, it missed over 50 measured formation enthalpies by 0.07 to 0.08 eV per atom and 147 volumes by 2.2% on average."}, "notes": ["A learned potential took the relaxation's first steps, and DFT finished it. No distortion of lower symmetry was looked for, except any that an order of spins or orbitals brings, so the crystal may be unstable against one.", "The values with spin–orbit coupling rest on a further run, with no atom moved and the spins started along c. All the others leave it out. With Pa to Cm we haven't tested the coupling's effect on the formation energy against measurement, and it can differ much between functionals and between programs.", "The hull is built from a list of measured and predicted phases of these elements, in the same method. Most of those were relaxed by a learned potential and then loosely by DFT, which in a few left the potential's cell as it was.", "In our tests the cohesive energies of Th to Cm missed by up to 1 eV per atom.", "Without spin–orbit coupling, which lowers free atoms of Tl, Pb, Bi and Po, the cohesive energy is too high.", "A label such as Tl1 counts that element's sites, in the structure's order.", "Our list of phases has no other structure of this formula, so none was compared.", "A partly filled 5f shell has several states in r²SCAN, and a calculation can end in one that is up to 0.1 eV per atom above the lowest, with another gap and another ranking of the magnetic orders.", "The moments on neptunium are the spins alone, without the orbital moment, which opposes the spin and is usually as large or larger. The real moments on neptunium, and their order, may be quite different, or they may vanish.", "Neptunium has no stable isotope, so this crystal is radioactive.", "r²SCAN+rVV10 can choose the wrong magnetic order, or give one to a crystal that really has none."], "caution": "Some of these results are doubtful; see the notes after them.", "values": {"formation_energy_eV_per_atom": -0.787, "energy_above_hull_meV_per_atom": 123, "cohesive_energy_eV_per_atom": 2.7, "band_gap_eV": 0.87, "gap_is_direct": false, "least_direct_gap_eV": 0.97, "density_g_per_cm3": 5.73, "volume_Å3_per_atom": 46.59, "magnetic_order": "ferromagnetic", "kind_of_order_is_decided_in_this_method": false, "net_moment_μB_per_formula_unit": 3.0, "formation_energy_with_spin_orbit_eV_per_atom": -0.739, "band_gap_with_spin_orbit_eV": 0.83, "dimensions_of_bonding": 3, "is_polar": true, "nearest_neighbours_Å": {"Np–I": 2.98, "Tl–I": 3.42, "Tl–Hg": 3.48}, "neighbours": {"Tl1": "6 I (3 at 3.43 and 3 at 3.49 Å) and 1 Hg at 3.48 Å [TlI₆ octahedron, angles 77 to 108°]", "Tl2": "6 I (3 at 3.42 and 3 at 3.45 Å) [TlI₆ octahedron, angles 77 to 109°]", "Hg": "1 Tl at 3.48 Å", "Np": "6 I (3 at 2.98 and 3 at 3.02 Å) [NpI₆ octahedron]", "I1": "1 Np at 3.02 Å and 2 Tl at 3.45 and 3.49 Å", "I2": "1 Np at 2.98 Å and 2 Tl at 3.42 and 3.43 Å"}, "lowest_mixture_of_other_formulas": [{"formula": "Tl4HgI6", "space_group": "P4/mnc", "share_of_atoms": 0.55, "formation_energy_eV_per_atom": -0.641, "structure_is_from": "the Materials Project"}, {"formula": "NpI3", "space_group": "P6_3/m", "share_of_atoms": 0.4, "formation_energy_eV_per_atom": -1.396, "structure_is_by_analogy": true}, {"formula": "Hg", "share_of_atoms": 0.05}], "energy_above_that_mixture_meV_per_atom": 123}, "structure": {"cell": {"a": 8.145, "c": 24.327}, "sites": [["Tl", "3a", 0, 0, 0], ["Tl", "3a", 0, 0, 0.4746], ["Hg", "3a", 0, 0, 0.143], ["Np", "3a", 0, 0, 0.6448], ["I", "9b", 0.0356, 0.7164, 0.5736], ["I", "9b", 0.0665, 0.3468, 0.3833]], "relaxed_in": "r²SCAN+rVV10", "before_relaxation": {"source": "a calculated one from the Alexandria database", "space_group": "R3", "cell": {"a": 8.626, "c": 23.724}, "sites": [["Tl", "3a", 0, 0, 0], ["Tl", "3a", 0, 0, 0.4798], ["Hg", "3a", 0, 0, 0.1688], ["Np", "3a", 0, 0, 0.6639], ["I", "9b", 0.021, 0.7294, 0.5883], ["I", "9b", 0.0491, 0.3772, 0.4027]]}}, "notes_on_the_results": {"notes": ["Another state ties with parallel spins, which are shown by convention.", "The crystal's relaxation moved far from the starting structure.", "Through its 6 I, Tl1 shares edges with 3 Np, and corners with 6 Tl (Tl–I–Tl 117 to 146°). Through its 6 I, Tl2 shares a face with 1 Np, and corners with 6 Tl (Tl–I–Tl 117 to 146°) and 3 Np. Through its 6 I, Np shares a face with 1 Tl, edges with 3 Tl, and corners with 3 Tl. That count leaves out Hg.", "The formation energy is relative to hcp Tl, solid Hg, α-Np and solid I₂.", "The magnetic order is undecided, since the lowest states are too close to rank with confidence. The spins lie 8.1 Å or more apart and hardly couple, so they would be paramagnetic at all but the lowest temperatures.", "The gap depends on the order: in r²SCAN+rVV10 and on the same k-points, another state, with opposed spins and no net moment, has a gap that is 0.08 eV wider.", "The band gap is indirect, from Γ to the zone-boundary point k = (0, 0.5, 1). Both edges of the gap belong to the majority spin. The least direct gap within one spin lies at Γ. r²SCAN puts the filled 5f levels of neptunium too high and the empty ones too low, so the real gap may be much wider than r²SCAN's, as it was by 1.5 to 2 eV in our tests of three dioxides. Here k is in the reciprocal axes of the conventional cell.", "Spin–orbit coupling changes the gap by at most a third, and on average narrows the direct gaps by under a third of the least one, so the bands are taken not to be inverted by it."]}, "run_times": {"relaxation_and_ground_state": ["The learned potential PET-OMat, first guess at the structure, which DFT may not use (10 atoms): 15 s on 4 vCPUs (AMD EPYC).", "r²SCAN+rVV10 single point, 3 runs (10 atoms, spin-polarised): from 4.8 min (32 k-points, light settings) to 15 min (25 k-points) on 4 vCPUs (Intel Xeon), summing to 25 min.", "r²SCAN+rVV10 single point, 4 runs (spin-polarised): from 86 s (20 atoms, 16 k-points, light settings) to 9.6 min (10 atoms, 128 k-points) on 16 vCPUs, summing to 22 min.", "r²SCAN+rVV10 relaxation, 5 runs (spin-polarised): from 3.5 min (10 atoms, 128 k-points, 2 steps) to 24 min (20 atoms, 64 k-points, 2 steps) on 16 vCPUs, summing to 57 min.", "r²SCAN+rVV10 single point with band energies, 3 runs (10 atoms, spin-polarised): from 1.8 min (25 k-points, bands at 14 k-points) to 11 min (128 k-points, bands at 64 k-points) on 16 vCPUs, summing to 21 min.", "r²SCAN+rVV10+SOC single point with band energies, 2 runs (10 atoms, 25 k-points): 2.8 min (bands at 14 k-points) and 8.8 min (with a search for the band edges over many further k-points) on 16 vCPUs.", "Together these used 32 vCPU-hours."]}}